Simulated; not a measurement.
{"formula": "MoO3", "space_group": "R3c", "property": "second-order optical susceptibility", "method": {"name": "r²SCAN perturbation theory to third order, for the electrons at low frequency with the ions held", "program": "The DFT code, with our own scripts for the figures over directions", "known_error": "In our tests on 17 crystals with gaps over 1.5 eV in r²SCAN, a main entry was typically 15% from the one measured with infrared light and at worst 3 times it, in NaNO₂, and small entries were far rougher."}, "notes": ["The response has local fields but no excitons, and keeps r²SCAN's own gap, which is about 2.8 eV on its k-mesh, though a mesh can miss the band edges.", "d is half of χ⁽²⁾, in Voigt's notation with x along a and z along c. Symmetry, and Kleinman's at low frequency, gives the entries that aren't listed, and all change sign in the inverted crystal.", "A powder's d is Kurtz and Perry's root mean square over orientations, which ignores phase matching. The largest d is a size, without its sign.", "The remaining notes are on the crystal's structure and ground state.", "The gap in r²SCAN is typically 20 to 30% too narrow, by our tests."], "caution": "The crystal's structure or ground state is in some doubt; see the notes after the results.", "values": {"powder_d_pm_per_V": 34.1, "largest_d_with_pump_and_harmonic_polarised_alike_pm_per_V": 45.0, "light_polarised_for_that_d": "at θ = 51° from z and φ = −30° from x", "d_pm_per_V": {"d33": 31.7, "d31": 26.3, "d22": 15.0}, "refractive_indices_for_light_polarised": {"across c": 2.362, "along c": 2.127}, "miller_ratio_pm_per_V": 0.452}, "measured": ["Measured on MoO3 (Pnma): refractive index 2.3."], "structure": {"cell": {"a": 5.266, "c": 13.459}, "sites": [["Mo", "6a", 0, 0, 0], ["O", "18b", 0.0002, 0.4286, 0.2747]], "relaxed_in": "r²SCAN", "starting_structure": "a calculated one from the Alexandria database"}, "ground_state": {"method": "r²SCAN", "program": "dft", "energy_above_hull_meV_per_atom": 14, "magnetic_order": "none"}, "notes_on_the_results": {"notes": ["Miller's ratio is the powder's d over the cube of the mean linear susceptibility. The run bounds its own numerical error at 0.05 pm/V in an entry of d.", "The remaining notes are on the crystal's structure and ground state.", "The crystal's relaxation began in space group Cc with 8 atoms in the primitive cell, and ended within 0.03 Å of the higher symmetry of space group R3c.", "The crystal lies 14 meV per atom above another structure of this formula, one from the Materials Project in space group P2_1/c."]}, "run_times": {"this_property": ["r²SCAN DFPT Raman tensors and χ⁽²⁾ with their ground state (8 atoms, 5×5×5 k-mesh, further k-points of its own for the field's response): 44 s on 16 vCPUs (AMD EPYC)."]}}